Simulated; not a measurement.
{"formula": "KBiMgS3", "space_group": "P2_1/m", "property": "refractive index and optical absorption", "method": {"name": "r²SCAN+rVV10 by independent particles, moved to HSE06's gap, without excitons, local fields, phonons or spin–orbit coupling", "program": "dft", "known_error": "In our tests on 54 crystals with direct gaps over 1.2 eV, it missed the refractive index measured below the gap by 3% on average, while Abbe numbers were about a quarter too high, and absorption near the edge was often only half the measured."}, "notes": ["If p, d or f levels of Bi form a band edge, spin–orbit coupling mixes them, which can shrink the spread between polarisations.", "The onsets share the error of HSE06's gap. In our tests on 56 compounds of Tl, Pb or Bi, HSE06 without spin–orbit coupling missed the measured gap by 0.5 eV on average, and was usually too wide.", "Coordinates of k are in the reciprocal axes of the conventional cell.", "The remaining notes are on the crystal's structure and ground state.", "Without spin–orbit coupling, the gap in r²SCAN+rVV10 of a compound of Pb, Bi or Po can be far wider than the real one, as it is in PbTe and Bi₂Te₃.", "With spin–orbit coupling a gap in r²SCAN+rVV10 is usually too narrow, so it needn't be nearer the real one than the gap without."], "caution": "Some of these results are doubtful; see the notes after them.", "structure": {"cell": {"a": 8.945, "b": 4.102, "c": 9.373, "beta": 101.71}, "sites": [["K", "2e", 0.1758, 0.25, 0.2143], ["Bi", "2e", 0.6532, 0.25, 0.1381], ["Mg", "2e", 0.0956, 0.25, 0.6014], ["S", "2e", 0.1341, 0.25, 0.8651], ["S", "2e", 0.574, 0.25, 0.857], ["S", "2e", 0.8177, 0.25, 0.4959]], "relaxed_in": "r²SCAN+rVV10", "starting_structure": "a calculated one from the Alexandria database"}, "values": {"refractive_index_at_long_wavelengths": 2.36, "electronic_permittivity": 5.57, "refractive_index_at_589_nm": 2.55, "refractive_index_at_589_nm_by_polarisation": {"at 19° from c": 2.32, "at 31° from a": 2.61, "along b": 2.7}, "birefringence_at_long_wavelengths": 0.271, "birefringence_at_589_nm": 0.378, "abbe_number": 8.9, "onset_of_direct_absorption_at_1_per_μm_eV": 2.99, "onset_above_band_gap_eV": 0.22, "onset_of_direct_absorption_at_10_per_μm_eV": 3.45, "direct_absorption_at_589_nm_per_μm": 0, "efficiency_of_an_ideal_solar_cell_0.5_μm_thick_by_direct_absorption_percent": 4.2}, "ground_state": {"method": "r²SCAN+rVV10", "program": "dft", "energy_above_hull_meV_per_atom": 82, "magnetic_order": "none"}, "notes_on_the_results": {"notes": ["Every transition is moved up by 0.41 eV, which makes the least direct gap 2.97 eV, as in HSE06. The band gap in HSE06 is 2.77 eV, and without phonons nothing is absorbed between the two.", "The transition across r²SCAN+rVV10's least direct gap, at the zone-boundary point k = (0.5, 0, 0), is allowed: its Kane energy 2|p|²/m is 1.29 eV, as a mean over polarisations.", "Some polarisation reaches 1 per μm at 2.97 eV, and at 3.36 eV all of them do, a spread of 0.39 eV. The first polarisation lies nearly perpendicular to the bc plane and the last nearly perpendicular to the ab plane, 67° apart.", "Up to 10 eV, the mean ε₂, smoothed by 0.1 eV, has 5 peaks, of which the lowest in energy and the most prominent are 10 at 4.3 eV, 11 at 4.8 eV, 8.4 at 5.4 eV and 5.1 at 8.1 eV.", "Sunlight (AM1.5G) offers 3.3 mA/cm² above the band gap of 2.77 eV, of which a film 500 nm thick on a mirror, with no reflection at its front, absorbs 1.9 by direct transitions. With only the radiative loss of a perfect absorber with that gap, a film's efficiency would be 4.2%.", "Spin–orbit coupling, which is left out, narrows the least direct gap by 0.66 eV, and may move the onsets by as much. The Abbe number would be lower, with the edge so near to blue light. A solar cell's efficiency could be far from this one."]}, "run_times": {"this_property": ["HSE06 single point with band energies (12 atoms, 30 k-points, bands at 8 k-points): 24 s on 16 vCPUs (Intel Xeon).", "r²SCAN+rVV10 single point with independent-particle optics (12 atoms, 48 k-points, 113 bands, k·p interpolation between the k-points): 84 s on 4 vCPUs (Intel Xeon).", "r²SCAN+rVV10 single point with independent-particle optics (12 atoms, 48 k-points, 1 k-point for the optics, 26 empty bands): 36 s on 4 vCPUs (Intel Xeon).", "Together these used 14 vCPU-minutes."]}}